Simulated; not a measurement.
{"formula": "MgMnO4", "space_group": "C222_1", "property": "magnetocrystalline anisotropy and orbital moments", "method": {"name": "r²SCAN with spin–orbit coupling, by second variation with a local stand-in for r²SCAN's exchange–correlation kernel in the spins' response", "program": "dft", "known_error": "On 20 ferromagnetic metals in our tests, given their measured structures and orders, it had the measured easy direction for 15 and the anisotropy constant within a factor of two for 10, but another order can reverse its sign."}, "notes": ["The finest k-mesh has 3,072 points, with 87 empty bands and a smearing of 0.1 eV.", "The remaining notes are on the crystal's structure and ground state.", "r²SCAN+U can choose the wrong magnetic order, or give one to a crystal that really has none.", "With a U, an order of the d orbitals can distort a crystal far more than it really does."], "caution": "The crystal's structure or ground state is in some doubt; see the notes after the results.", "values": {"anisotropy_constant_MJ_per_m3": null}, "structure": {"cell": {"a": 5.45, "b": 8.261, "c": 6.351}, "sites": [["Mg", "4a", 0.0038, 0, 0], ["Mn", "4b", 0, 0.36, 0.25], ["O", "8c", 0.0004, 0.2482, 0.4577], ["O", "8c", 0.2466, 0.0255, 0.7481]], "relaxed_in": "r²SCAN+U (U = 1.7 eV on Mn)", "starting_structure": "a calculated one, made by putting other elements into a structure from the Materials Project or the Crystallography Open Database and relaxing it with the learned potential PET-OMat"}, "ground_state": {"method": "r²SCAN+U", "program": "dft", "energy_above_hull_meV_per_atom": 256, "magnetic_order": "ferromagnetic"}, "notes_on_the_results": {"notes": ["None of the figures below is given as a value, since it is an oxide or a halide that comes out as a metal, which is often false and then spoils the anisotropy.", "Spin–orbit coupling is added to the collinear state by second variation. In r²SCAN the spin moments within atomic spheres are Mn 0.84 μB. This calculation leaves out the U, so its moments and gap differ from the ground state's. The net spin moment gives μ₀M = 0.16 T.", "The easiest direction comes out as c. Spins along b cost 0.0191 meV per magnetic atom more, and along a, the hardest, 0.0275. The barrier between the first two is K = 0.043 MJ/m³, to within about 0.005 from the k-points and their smearing.", "Orbital moments within atomic spheres, in second variation, with the spins along c and then along b, and positive where parallel to the atom's spin: Mn −0.015 and −0.014 μB.", "The remaining notes are on the crystal's structure and ground state.", "The crystal's structure is within 0.1 Å of space group Cmcm.", "The crystal's relaxation began in space group Cmcm with 12 atoms in the primitive cell, and didn't keep that symmetry.", "The gap depends on the magnetic order: on the k-points of the final runs in r²SCAN+U, an order with opposed spins at +14.9 meV per Mn has a gap of about 0.4 eV, where the given order has none.", "The crystal comes out as a metal with its U, which suits insulators: a U favours moments, and an order of charges or orbitals that would open a gap can be missed."]}, "run_times": {"this_property": ["r²SCAN single point with force-theorem magnetic anisotropy, 2 runs (12 atoms, 384 k-points, spin-polarised): 53 s and 2.8 min (3,072-point k-mesh for the non-self-consistent bands) on 16 vCPUs (AMD EPYC).", "pymatgen, Ewald sums of magnetic dipoles: 1 s on 4 vCPUs (AMD EPYC).", "Together these used 58 vCPU-minutes."]}}